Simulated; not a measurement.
{"formula": "NpTaO6", "space_group": "C2/m", "property": "orbital make-up of the electronic states", "method": {"name": "r²SCAN, with Löwdin's projections of the states", "program": "our DFT code", "known_error": "In our tests on 61 crystals, our DFT code and VASP agreed within 0.05 eV on a centre and 1 point on a share nine times in ten, but another choice of orbitals often changes a share by 10 to 60% of itself, and typically moves a centre by 0.1 eV, or by 0.3 for an early metal's d and 0.7 for a metal's p."}, "notes": ["Our DFT code projects the states on free atoms' orbitals, made orthogonal by Löwdin's method, and our own script averages over energy, so counts and shares are approximate.", "A shell's centre is the mean energy of the middle 80% of its filled states, over all its element's atoms, and its marks are the means around their 10% and 90% points. Its count includes its share of the bonds, so a formally empty shell has one too.", "What a shell has below the lowest energy that is counted, as in the 2s bands of N, O and F, is left out, so its count can be short.", "Energies are from the valence-band top, and states are counted down to −12 eV. A shell may have gaps between its marks, so its centre is a mean and needn't be a level. Weight in a distant band can pull a mark far out, and the centre too.", "In reality the 5f states of Np are much changed by spin–orbit coupling and by correlation, which are left out, so their figures are only a rough guide.", "The shares of the highest filled and the lowest empty state are means over any states that are degenerate with them. Those within 0.3 eV can differ, since a flatter band nearby can outweigh that state.", "The rest of the states lies in shells that aren't named, such as most elements' outer s, or in no orbital, as between the atoms. Most metals' empty p shells aren't projected on, so their neighbours' counts and shares take in part of that weight.", "The d shell of Np is wide enough to take in part of the neighbours' states, so its weight in the filled states can be too high.", "These states are calculated without spin–orbit coupling, which would split Ta 5d.", "The remaining notes are on the crystal's structure and ground state.", "Where empty 5f levels set the gap, that in r²SCAN can be far narrower than a hybrid functional's, and we haven't tested it against measurement.", "With spin–orbit coupling a gap in r²SCAN is usually too narrow, so it needn't be nearer the real one than the gap without."], "structure": {"cell": {"a": 9.51, "b": 5.616, "c": 5.493, "beta": 125.21}, "sites": [["Np", "2a", 0, 0, 0], ["Ta", "2d", 0, 0.5, 0.5], ["O", "4i", 0.252, 0, 0.1748], ["O", "8j", 0.0389, 0.252, 0.2912]], "relaxed_in": "r²SCAN", "starting_structure": "a calculated one from the Alexandria database"}, "values": {"filled_shells": {"Np 6d": {"electrons_per_atom": 1.6, "centre_eV": -3.31, "lower_mark_eV": -5.0, "upper_mark_eV": -2.0}, "Np 5f": {"electrons_per_atom": 3.4, "centre_eV": -2.29, "lower_mark_eV": -3.7, "upper_mark_eV": -1.0}, "Ta 5d": {"electrons_per_atom": 2.2, "centre_eV": -3.55, "lower_mark_eV": -5.0, "upper_mark_eV": -1.7}, "O 2p": {"electrons_per_atom": 4.6, "centre_eV": -2.24, "lower_mark_eV": -4.4, "upper_mark_eV": -0.4}}, "shares_within_0.3_eV_of_the_valence_band_top_percent": {"O 2p": 93, "Np 5f": 3, "the rest": 4}, "shares_within_0.3_eV_of_the_conduction_band_bottom_percent": {"Np 5f": 100}, "shares_of_the_highest_filled_state_percent": {"O 2p": 96, "Np 5f": 1, "the rest": 3}, "shares_of_the_lowest_empty_state_percent": {"Np 5f": 100}}, "ground_state": {"method": "r²SCAN", "program": "our DFT code", "energy_above_hull_meV_per_atom": 128, "magnetic_order": "none"}, "run_times": {"this_property": ["Our DFT code, r²SCAN single point with density of states (8 atoms, 6×6×6 k-mesh, 1,872-point k-mesh for the density of states): 21 s on 16 vCPUs (Intel Xeon)."]}}